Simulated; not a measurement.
{"material": "amorphous As₂₈Ge₈Te₄₀Se₂₄", "nominal_atomic_percent": {"As": 28.0, "Ge": 8.0, "Se": 24.0, "Te": 40.0}, "how_its_cells_were_made": "A learned potential (a NEP) cooled 6 melts of about 100 atoms (starting temperature 1200 K) at 0.7 K/ps, under 0.3 GPa, and another, PET-MAD, annealed them. VASP, in r²SCAN+rVV10 without spin, then relaxed each glass's atoms and volume at 0 K. The melts were cooled under a load, which was chosen to bring six trial glasses near their measured densities. So fast a quench leaves more disorder than a real glass has, and the composition may really crystallise or unmix.", "cell": "Number 5 of 6. One cell's values scatter about the glass's.", "atoms_in_the_cell": {"As": 28, "Ge": 8, "Se": 24, "Te": 40}, "structure": {"method": "A learned potential's quench, last relaxed in r²SCAN+rVV10 by our DFT code.", "cubic_cell_side_angstrom": 14.76, "positions_angstrom": {"As": [[6.84, 14.56, 0.21], [3.78, 11.64, 11.79], [13.31, 6.46, 7.38], [7.17, 13.35, 11.15], [13.1, 7.74, 5.25], [4.75, 12.98, 3.84], [4.72, 6.04, 6.19], [11.45, 14.51, 14.28], [13.33, 9.95, 9.53], [4.67, 9.27, 4.29], [7.31, 8.19, 12.22], [3.88, 6.17, 2.53], [10.35, 14.15, 1.76], [2.66, 0.13, 10.75], [4.76, 3.63, 5.53], [1.41, 6.0, 14.19], [1.92, 9.49, 13.83], [7.76, 9.32, 6.17], [1.75, 1.56, 6.91], [10.16, 2.83, 1.84], [13.45, 0.98, 0.34], [0.32, 3.06, 12.38], [11.26, 4.14, 12.17], [9.02, 4.54, 11.12], [10.81, 6.34, 2.87], [2.36, 11.8, 1.81], [2.15, 6.75, 4.32], [10.79, 8.42, 5.86]], "Ge": [[13.95, 6.78, 11.95], [14.64, 8.44, 8.0], [4.61, 14.7, 9.15], [13.27, 12.1, 1.18], [5.73, 1.86, 11.93], [13.39, 14.67, 7.77], [10.32, 13.45, 9.05], [10.89, 2.27, 9.03]], "Se": [[0.99, 14.31, 8.08], [5.99, 1.83, 9.59], [4.1, 13.75, 1.7], [10.13, 6.18, 5.19], [12.57, 5.42, 10.57], [3.45, 9.3, 11.91], [4.13, 0.27, 12.68], [1.48, 6.23, 11.66], [2.77, 11.71, 4.29], [11.6, 1.95, 11.29], [8.99, 4.95, 2.05], [5.37, 9.64, 6.55], [1.55, 3.58, 14.38], [13.77, 6.37, 14.28], [9.3, 0.66, 8.24], [14.4, 9.66, 5.96], [14.56, 14.07, 1.65], [11.34, 12.16, 2.59], [12.49, 13.92, 9.84], [12.36, 12.41, 13.75], [8.49, 12.92, 0.78], [13.42, 9.09, 11.82], [2.25, 8.41, 8.42], [9.73, 4.3, 8.79]], "Te": [[1.86, 12.13, 13.6], [0.8, 0.63, 4.66], [7.06, 4.64, 14.19], [4.32, 3.66, 2.88], [8.42, 11.66, 5.03], [3.43, 5.19, 8.37], [0.03, 0.53, 12.9], [12.99, 4.03, 3.62], [8.04, 1.33, 13.08], [10.67, 11.67, 7.11], [8.67, 9.99, 13.67], [6.37, 10.89, 3.03], [7.08, 6.17, 7.34], [0.39, 6.21, 2.52], [0.75, 2.88, 3.06], [6.41, 7.24, 14.56], [0.55, 11.65, 9.93], [10.95, 2.2, 4.25], [8.49, 9.87, 8.59], [7.37, 3.36, 5.82], [7.48, 0.81, 4.5], [1.53, 4.85, 6.02], [7.55, 1.84, 1.97], [9.93, 8.77, 2.55], [2.16, 2.7, 10.45], [3.79, 9.68, 0.97], [12.44, 13.47, 5.71], [14.68, 10.05, 1.73], [9.58, 7.03, 11.75], [4.8, 4.22, 12.57], [4.1, 0.41, 6.63], [11.06, 7.7, 8.36], [6.1, 11.92, 13.16], [2.26, 10.9, 7.92], [11.0, 8.9, 0.02], [6.12, 7.07, 3.65], [9.51, 12.16, 11.16], [5.99, 5.51, 9.88], [5.92, 12.39, 9.03], [13.0, 2.48, 7.52]]}}, "density": {"method": "The volume that VASP's r²SCAN+rVV10 gave after the learned potential's quench.", "known_error": "It was about 4% under the measured density in 32 chalcogenide glasses and films.", "g_per_cm3": 5.0}, "thermal_conductivity": {"method": "Calculated by the harmonic theory of Allen and Feldman, in r²SCAN+rVV10 without spin, by our plane-wave PAW DFT code. That relaxed the cell's atoms again at its volume, to 0.003 eV/Å, and found its force constants by perturbation theory, at 300 eV and Γ. They were interpolated to 4×4×4 wavevectors. The long-ranged forces of the Born charges are left out in this cell, where the filled and empty levels at that k-point, which may be a defect's, lie within 0.5 eV, and the levels there are smeared by 0.05 eV. A mode's diffusivity sums its couplings to the others by the heat flux, and we gave that sum's delta function a Gaussian's standard deviation of 0.33 meV, which is four spacings of the lower half of the modes. The modes have Bose–Einstein statistics, and the structure is frozen at every temperature. Anharmonicity, the long free paths of sound waves, any electrons' heat and a film's interfaces are left out.", "known_error": "It usually reads low, and it failed its check on changes. For about 35 chalcogenide glasses and films at room temperature, it gave a median of about 0.75 of the measured value, and 0.6 to 1.15 for eight in ten. Most bulk selenides read about 0.7, as did Ge₂Sb₂Te₅, the best-measured film, while one laboratory's films and two Te-rich glasses mostly read high. It followed the changes among bulk Ge–Ga–Se glasses, but among like tellurides it did worse than assuming none. Other temperatures are unchecked, and many such glasses soften or crystallise below 600 K.", "at_300_k_w_per_m_k": 0.117, "along_x_y_and_z_at_300_k_w_per_m_k": [0.114, 0.124, 0.113], "by_temperature_w_per_m_k": {"100 K": 0.11, "150 K": 0.114, "200 K": 0.116, "250 K": 0.116, "300 K": 0.117, "400 K": 0.117, "500 K": 0.118, "600 K": 0.118}}, "run_times": ["r²SCAN+rVV10 relaxation, perturbation theory and Allen–Feldman sums in our DFT code (100 atoms): 1,226 s on 16 vCPUs (AMD EPYC)."]}